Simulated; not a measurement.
{"formula": "Ba8Sn4S15", "space_group": "Pca2_1", "property": "a calculation that gave no result", "of": "relaxed structure and ground state", "method": {"name": "BEEF-vdW", "program": "VASP 6.6.1", "in_general": "The crystal is relaxed with density functional theory in VASP, a plane-wave PAW code, using BEEF-vdW, a nonlocal van der Waals functional that was trained on molecules, solids and surfaces, with spin. DFT starts from a learned potential's guess (PET-MAD or PET-OMat) where that lies near the starting structure, and from the starting structure too where the guess goes far. A few collinear magnetic orders are tried wherever a moment survives, and the relaxation keeps the starting symmetry unless such an order lowers it. All this is at 0 K, for perfectly ordered crystals, without zero-point energy, spin–orbit coupling or a Hubbard U. VASP gives the energies, forces and stresses, and our own optimiser moves the atoms and the cell, with the stress corrected for the finite cutoff."}, "notes": ["Its times may leave out other runs that it had begun."], "structure": {"relaxed_in": null, "starting_structure": "a measured one from the Crystallography Open Database", "before_relaxation": {"space_group": "Pca2_1", "cell": {"a": 28.715, "b": 8.508, "c": 25.367}, "sites": [["Ba", "4a", 0.0126, 0.155, 0], ["Ba", "4a", 0.0182, 0.5545, 0.1428], ["Ba", "4a", 0.0201, 0.0617, 0.3128], ["Ba", "4a", 0.0239, 0.3533, 0.4631], ["Ba", "4a", 0.1069, 0.7438, 0.3759], ["Ba", "4a", 0.1172, 0.7947, 0.7213], ["Ba", "4a", 0.1237, 0.4208, 0.9069], ["Ba", "4a", 0.1281, 0.292, 0.7212], ["Ba", "4a", 0.1313, 0.9082, 0.1941], ["Ba", "4a", 0.1314, 0.9448, 0.5412], ["Ba", "4a", 0.1374, 0.394, 0.2546], ["Ba", "4a", 0.1377, 0.7536, 0.0368], ["Ba", "4a", 0.2237, 0.5648, 0.4554], ["Ba", "4a", 0.225, 0.084, 0.9904], ["Ba", "4a", 0.242, 0.4481, 0.1246], ["Ba", "4a", 0.248, 0.9487, 0.3218], ["Sn", "4a", 0.0038, 0.0591, 0.1528], ["Sn", "4a", 0.0069, 0.5638, 0.306], ["Sn", "4a", 0.1179, 0.3267, 0.0725], ["Sn", "4a", 0.122, 0.9118, 0.8902], ["Sn", "4a", 0.1266, 0.4293, 0.5622], ["Sn", "4a", 0.1437, 0.1656, 0.403], ["Sn", "4a", 0.2374, 0.4333, 0.8101], ["Sn", "4a", 0.2435, 0.9207, 0.6379], ["S", "4a", 0.019, 0.2703, 0.8754], ["S", "4a", 0.0418, 0.0651, 0.7185], ["S", "4a", 0.0433, 0.7652, 0.6038], ["S", "4a", 0.0449, 0.5318, 0.7425], ["S", "4a", 0.049, 0.8962, 0.0959], ["S", "4a", 0.0572, 0.7427, 0.8804], ["S", "4a", 0.0585, 0.493, 0.0175], ["S", "4a", 0.0601, 0.207, 0.201], ["S", "4a", 0.0618, 0.3917, 0.348], ["S", "4a", 0.0639, 0.257, 0.5784], ["S", "4a", 0.0655, 0.0273, 0.4373], ["S", "4a", 0.0646, 0.71, 0.2578], ["S", "4a", 0.1063, 0.6027, 0.4906], ["S", "4a", 0.114, 0.0793, 0.9661], ["S", "4a", 0.1334, 0.5503, 0.1401], ["S", "4a", 0.1372, 0.0476, 0.3097], ["S", "4a", 0.143, 0.0451, 0.8121], ["S", "4a", 0.154, 0.5554, 0.6393], ["S", "4a", 0.1642, 0.5537, 0.7987], ["S", "4a", 0.1698, 0.037, 0.6505], ["S", "4a", 0.1839, 0.4257, 0.015], ["S", "4a", 0.1883, 0.7699, 0.9224], ["S", "4a", 0.1893, 0.9266, 0.4327], ["S", "4a", 0.1919, 0.2851, 0.5299], ["S", "4a", 0.1932, 0.0919, 0.1142], ["S", "4a", 0.199, 0.6047, 0.3312], ["S", "4a", 0.2326, 0.2789, 0.8884], ["S", "4a", 0.235, 0.7611, 0.2101], ["S", "4a", 0.2425, 0.7746, 0.5566], ["S", "4a", 0.2443, 0.267, 0.2382]]}}, "notes_on_the_results": {"notes": ["It was stopped before it finished."]}, "run_times": {"this_calculation": ["The learned potential PET-MAD, first guess at the structure, which DFT may not use (216 atoms): 28 s on 4 vCPUs (Intel Xeon).", "VASP, BEEF-vdW single point, unfinished (216 atoms, 3 k-points, spin-polarised, light settings): 10 h on 32 vCPUs (AMD EPYC).", "Together these used 320 vCPU-hours."]}}